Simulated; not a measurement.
{"formula": "KBaVO4", "space_group": "Pnma", "property": "refractive index and optical absorption", "method": {"name": "r²SCAN by independent particles, moved to HSE06's gap, without excitons, local fields, phonons or spin–orbit coupling", "program": "dft", "known_error": "In our tests on 54 crystals with direct gaps over 1.2 eV, it missed the refractive index measured below the gap by 3% on average, while Abbe numbers were about a quarter too high, and absorption near the edge was often only half the measured."}, "notes": ["The onsets share the error of HSE06's gap. In our tests on 35 oxides of early transition metals to which it gave over 4 eV, HSE06's gap was always wider than the measured one, mostly an edge of absorption, by 1.0 eV on average.", "Coordinates of k are in the reciprocal axes of the conventional cell.", "The remaining notes are on the crystal's structure and ground state.", "In a chromate or an alkali metal's vanadate, the gap in r²SCAN can be too wide, as four were by 15 to 23% in our tests."], "values": {"refractive_index_at_long_wavelengths": 1.84, "electronic_permittivity": 3.39, "refractive_index_at_589_nm": 1.88, "refractive_index_at_589_nm_by_polarisation": {"along a": 1.88, "along b": 1.88, "along c": 1.87}, "birefringence_at_long_wavelengths": 0.005, "birefringence_at_589_nm": 0.004, "abbe_number": 34, "onset_of_direct_absorption_at_1_per_μm_eV": 5.65, "onset_above_band_gap_eV": 0.01, "onset_of_direct_absorption_at_10_per_μm_eV": 5.73, "direct_absorption_at_589_nm_per_μm": 0, "efficiency_of_an_ideal_solar_cell_0.5_μm_thick_by_direct_absorption_percent": 0.0}, "structure": {"cell": {"a": 7.772, "b": 5.887, "c": 10.393}, "sites": [["K", "4c", 0.1607, 0.25, 0.0768], ["Ba", "4c", 0.4932, 0.25, 0.8051], ["V", "4c", 0.2304, 0.25, 0.4177], ["O", "4c", 0.0114, 0.25, 0.4238], ["O", "4c", 0.308, 0.25, 0.5726], ["O", "8d", 0.2015, 0.5104, 0.8398]], "relaxed_in": "r²SCAN", "starting_structure": "a measured one from the Crystallography Open Database"}, "ground_state": {"method": "r²SCAN", "program": "dft", "energy_above_hull_meV_per_atom": 0, "magnetic_order": "none"}, "notes_on_the_results": {"notes": ["Every transition is moved up by 1.24 eV, which makes the least direct gap 5.65 eV, as in HSE06. That is also its band gap, to within 0.02 eV.", "The transition across r²SCAN's least direct gap, at a point near k = (0.12, 0, 0), is weak: its Kane energy 2|p|²/m is 0.32 eV, as a mean over polarisations (0.00 along a, 0.96 along b and 0.00 along c). The first transition at that point whose mean Kane energy is 1 eV or more lies 0.15 eV higher. But absorption is strong just above that gap, so the transition across the least direct gap doesn't describe the edge.", "The polarisations' onsets lie close together: their spread, from where one reaches 1 per μm to where all do, is 0.06 eV.", "Up to 13 eV, the mean ε₂, smoothed, has 5 peaks, of which the lowest in energy and the most prominent are 4.7 at 6.1 eV, 3.9 at 7.5 eV, 5.4 at 8.4 eV and 4.4 at 9.8 eV."]}, "run_times": {"this_property": ["HSE06 single point with band energies (28 atoms, 18 k-points, bands at 8 k-points): 51 s on 16 vCPUs (AMD EPYC).", "r²SCAN single point with independent-particle optics, 2 runs (28 atoms, 36 k-points): 31 s (1 k-point for the optics, 93 empty bands) and 15 min (136 empty bands) on 4 vCPUs (AMD EPYC).", "Together these used 75 vCPU-minutes."]}}